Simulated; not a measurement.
{"formula": "CuZn2", "space_group": "Pnma", "property": "relaxed structure and formation energy", "method": {"name": "r²SCAN", "program": "dft", "known_error": "On alloys and other crystals with few anions or none in our tests, it missed measured formation enthalpies by 0.05 eV per atom and volumes by 1.5% on average. Its competing phases and elements may have used any of our builds. Put on one zero, their energies agreed within 0.13 meV per atom in nine of ten, but about one magnetic run in fifty ended in another state."}, "notes": ["A learned potential took the relaxation's first steps, and DFT finished it. No distortion of lower symmetry was looked for, except any that an order of spins or orbitals brings, so the crystal may be unstable against one.", "The hull is built from a list of measured and predicted phases of these elements, in the same method. Most of those were relaxed by a learned potential and then loosely by DFT, which in a few left the potential's cell as it was.", "In our tests the cohesive energies of 22 transition metals missed by 0.4 eV per atom on average, and a compound carries its elements' errors in proportion.", "The states at the Fermi level are averaged over about 0.1 eV.", "A label such as Zn1 counts that element's sites, in the structure's order.", "The formation energy is relative to fcc Cu and hcp Zn."], "structure": {"cell": {"a": 4.6, "b": 4.239, "c": 7.936}, "sites": [["Cu", "4c", 0.1731, 0.25, 0.1662], ["Zn", "4c", 0.1528, 0.25, 0.8316], ["Zn", "4c", 0.1683, 0.25, 0.4927]], "relaxed_in": "r²SCAN", "before_relaxation": {"source": "a calculated one from the Alexandria database", "space_group": "Pnma", "cell": {"a": 4.736, "b": 4.276, "c": 8.037}, "sites": [["Cu", "4c", 0.1748, 0.25, 0.1666], ["Zn", "4c", 0.1495, 0.25, 0.8308], ["Zn", "4c", 0.1684, 0.25, 0.4921]]}}, "values": {"formation_energy_eV_per_atom": -0.093, "energy_above_hull_meV_per_atom": 23, "cohesive_energy_eV_per_atom": 2.37, "band_gap_eV": 0.0, "states_at_fermi_level_per_eV_per_atom": 0.22, "unenhanced_sommerfeld_coefficient_mJ_per_K2_per_mol_of_atoms": 0.53, "density_g_per_cm3": 8.34, "volume_Å3_per_atom": 12.9, "magnetic_order": "none", "dimensions_of_bonding": 3, "is_polar": false, "nearest_neighbours_Å": {"Cu–Zn": 2.59}, "neighbours": {"Cu": "10 Zn at 2.59 to 2.66 Å and 2 Cu at 2.66 Å [anticuboctahedron]", "Zn1": "5 Cu (2 at 2.60, 2 at 2.62 and 1 at 2.66 Å) and 7 Zn at 2.61 to 2.75 Å [anticuboctahedron]", "Zn2": "5 Cu at 2.59 to 2.64 Å and 7 Zn at 2.61 to 2.75 Å [anticuboctahedron]"}, "lowest_mixture_of_other_formulas": [{"formula": "Cu17Zn35", "space_group": "P1", "share_of_atoms": 0.889, "formation_energy_eV_per_atom": -0.115, "structure_is_from": "the Materials Project"}, {"formula": "Cu5Zn8", "space_group": "I-43m", "share_of_atoms": 0.111, "formation_energy_eV_per_atom": -0.126, "structure_is_from": "the Materials Project"}], "energy_above_that_mixture_meV_per_atom": 23}, "measured": ["Measured on CuZn2 (danbaite, cubic): density 7.36 g/cm³ (calculated from cell, X-ray).", "Measured on CuZn2 (phase not stated): formation enthalpy -10.413 kcal/mol, or -0.15052 eV/atom.", "Measured on Zn2Cu (phase not stated): formation enthalpy -10.4 kcal/mol (298 K).", "Measured on CuZn2 (phase not stated): formation enthalpy -10.413 kcal/mol."], "notes_on_the_results": {"notes": ["Learned potentials relaxed some other structures of this formula and put them higher, and DFT didn't calculate them, so one may still be lower. The nearest are in space groups Ibam, Fddd and I4/mcm, and are estimated to lie about 55, 70 and 90 meV per atom higher.", "The relaxed crystal is itself among the listed phases, one from Alexandria.", "No lower state came from starting with parallel spins."]}, "run_times": {"relaxation_and_ground_state": ["The learned potential PET-MAD, first guess at the structure, which DFT may not use (12 atoms): 12 s on 4 vCPUs (AMD EPYC).", "r²SCAN single point, 5 runs (12 atoms): from 8 s (216 k-points, light settings) to 18 s (576 k-points) on 4 vCPUs (Intel Xeon), summing to 61 s.", "r²SCAN relaxation, 2 runs (12 atoms): 11 s (252 k-points, 6 steps) and 18 s (576 k-points, 4 steps) on 16 vCPUs (Intel Xeon).", "r²SCAN single point with band energies (12 atoms, 280 k-points, bands at 264 k-points): 12 s on 16 vCPUs (Intel Xeon).", "Together these used 16 vCPU-minutes."]}}